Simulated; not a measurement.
{"formula": "La3Ni4P4O2", "space_group": "I4/mmm", "property": "surface energy and work function", "of": {"face": "(1 0 13)", "terminations": ["NiP (out of Ni2P2O), with NiP (out of Ni2P2O) at 0.95 Å, La at 1.36 Å, NiP (out of Ni2P2O) at 1.84 Å, NiP (out of Ni2P2O) at 2.79 Å, La at 3.20 Å, Ni2P2 (out of Ni2P2O) at 3.65 Å, Ni2P2 (out of Ni2P2O) at 4.60 Å and La at 5.05 Å beneath it as cut", "La, with O (out of Ni2P2O) at 0.20 Å, O (out of Ni2P2O) at 1.12 Å, La at 1.33 Å, La at 1.84 Å, NiPO (out of Ni2P2O) at 2.06 Å, NiPO (out of Ni2P2O) at 3.00 Å, La at 3.17 Å, La at 3.69 Å, NiPO (out of Ni2P2O) at 3.90 Å, NiPO (out of Ni2P2O) at 4.84 Å and La at 5.01 Å beneath it as cut"]}, "method": {"name": "r²SCAN on a slab", "program": "dft", "known_error": "In our r²SCAN tests, work functions were 0.2 eV too low on average and up to 0.7 (37 faces of 16 crystals), and five elements' mean surface energies within 21% of measurement; compounds' are untested."}, "notes": ["The slab has no spin, so any moment that Ni would take up at the face is left out.", "The surface stress is rough: in our test on one face of a metal, it went from 0.8 to 1.9 N/m with the mesh and the thickness.", "The cut isn't flat, but goes round some atoms.", "The cut breaks 20.8 La–P (3.17 to 3.37 Å), 3.5 La–Ni (3.25 Å), 3.5 Ni–P (2.24 to 2.26 Å), 1.7 La–O (2.35 Å) and 0.9 La–La (3.96 Å) bonds per nm², for the two new faces together.", "The slab's two sides differ, so its energy and stress are their means, and any pair of numbers is in the order of the terminations.", "The slab is bare and stoichiometric. A learned potential (PET-OMat) chose its cut, and r²SCAN relaxed it from the crystal's own positions, with its middle held. A reconstruction may have been missed, and no other thickness was tried."], "caution": "Some of these results are doubtful; see the notes after them.", "values": {"mean_surface_energy_J_per_m2": null, "work_function_eV": [4.01, 3.3], "mean_tensile_surface_stress_averaged_over_directions_N_per_m": 0.7, "outer_atoms_move_out_from_slab_middle_A": [{"P": -0.28, "Ni": -0.67}, {"La": -0.16}]}, "structure": {"cell": {"a": 3.963, "c": 27.062}, "sites": [["La", "2a", 0, 0, 0], ["La", "4e", 0, 0, 0.297], ["Ni", "8g", 0, 0.5, 0.0951], ["P", "4e", 0, 0, 0.1338], ["P", "4e", 0, 0, 0.4451], ["O", "4d", 0, 0.5, 0.25]], "relaxed_in": "r²SCAN", "starting_structure": "a calculated one from the Open Quantum Materials Database", "slab": {"atoms": 78, "thickness_A": 11.1, "surface_cell": {"a": 3.96, "b": 29.16, "gamma": 93.9}}}, "ground_state": {"method": "r²SCAN", "program": "dft", "energy_above_hull_meV_per_atom": 11, "magnetic_order": "none"}, "notes_on_the_results": {"notes": ["Relaxed in a learned potential, the crystal would itself distort in this face's cell. That may have lowered the surface energy by up to 0.58 J/m², so it isn't given as a value. The slab's free planes may have distorted too, so its other values are less sure."]}, "run_times": {"this_property": ["The learned potential PET-OMat, first guess at the structure, which DFT may not use (13 atoms): 8 s on 4 vCPUs (Intel Xeon).", "The learned potential PET-OMat, screening and relaxations of candidate slabs, 3 runs (at most 112 atoms): from 34 s (1 face) to 2.6 min (14 faces) on 16 vCPUs (AMD EPYC), summing to 3.9 min.", "r²SCAN relaxation in a fixed cell, 2 runs (cell with vacuum, 6 steps): 67 s (13 atoms, 100 k-points) and 4.0 min (26 atoms, 49 k-points) on 4 vCPUs (Intel Xeon).", "r²SCAN relaxation in a fixed cell, 6 runs (cell with vacuum): from 27 s (13 atoms, 100 k-points, 6 steps) to 14 min (78 atoms, 20 k-points, 9 steps) on 16 vCPUs, summing to 39 min.", "r²SCAN single point, 5 runs: from 67 s (13 atoms, 196 k-points, cell with vacuum) to 3.8 min (13 atoms, 1,008 k-points) on 4 vCPUs, summing to 12 min.", "r²SCAN single point, 7 runs: from 14 s (13 atoms, 196 k-points, cell with vacuum) to 7.5 min (78 atoms, 28 k-points, cell with vacuum) on 16 vCPUs, summing to 25 min.", "Together these used 19 vCPU-hours.", "These runs were for 8 cuts of its faces together."]}}